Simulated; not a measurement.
{"material": "amorphous Nb₅₇Bi₃₃Ti₁₀ oxide", "family": "optical oxide films and glasses", "design": {"base": "Nb", "second": "Ti", "second_percent": 10, "third": "Bi", "third_percent": 33, "fourth": null, "fourth_percent": 0}, "nominal_atomic_percent": {"Bi": 10.58, "Nb": 18.27, "O": 67.95, "Ti": 3.21}, "method": "One cell of this glass, which learned potentials quenched from the melt and DFT then relaxed. One cell's values scatter about the glass's. Springs kept the hot anions from pairing. So fast a quench leaves more disorder than a real glass has, and the composition may really crystallise or unmix. VASP then calculated the cells in r²SCAN+rVV10 at one k-point, without spin. A cell counts as relaxed if no force is over 0.15 eV/Å. A learned potential proposes how the ions follow a strain or a field, and directions in which it slides are pinned. That can leave one cell's modulus a fifth too high. The moduli are Voigt's averages, an upper bound. Neighbours are counted within 1.32 times the cation's usual distance to its three nearest anions, and their means are over the cations. The mean bond length averages each kind of bond's median. The formation energy is from the elements' crystals and molecules, whose runs had their own cutoff and k-meshes, with no correction. The electrons' responses are plain r²SCAN's. ε∞ and the Born charges are from our DFT code, by perturbation theory on a 3×3×3 mesh, and the ions' part of κ from its r²SCAN+rVV10 forces at one k-point. For the charges and the ions' part, our DFT code first relaxed each cell's atoms and volume again, in r²SCAN+rVV10. ε∞, the other values and any relaxed structure shown are of the cells as VASP had relaxed them. The spectrum is VASP's, of independent electrons on a 2×2×2 mesh, with the empty bands raised by HSE06's shift. Tauc's line is fitted where α is 30,000 to 200,000 per cm, and no gap is given where it ends well below the cells' lowest transitions. The index is at 633 nm, from our DFT code's ε∞, with that spectrum's dispersion.", "check_against_measurements": {"summary": "Against measurements on dense films and bulk glasses of oxides and oxynitrides, this method's mean error, and its root-mean-square error in a change, were: density 1% low and 5% (45 cases); Young's modulus 18% low and 21% (29 cases); index 1% high and 3% (34 cases); dielectric constant κ 3% low and 37% (76 cases); Tauc gap 13% low and 23% (31 cases, and 1 with no value). Over amorphous materials of all sorts, they were 1% high and 2% for 50 bond lengths, and 1% high and 13% for 53 coordination numbers. No formation energy or thermal conductivity was compared. Those cases had ε∞, the Born charges and the forces from VASP, so the index and κ with our DFT code's haven't been compared with measurements.", "properties": {"density": {"bar": "met", "least_change_taken_as_resolved": "12%"}, "Young's modulus": {"bar": "missed, with an error in a change of 21% (23% among films), against a bar of 11% and 64% for predicting no change", "least_change_taken_as_resolved": "26%"}, "refractive index": {"bar": "missed, with an error in a change of 4.1% among films, against a bar of 3.5% and 19% for predicting no change", "least_change_taken_as_resolved": "7%"}, "dielectric constant κ": {"bar": "missed, with an error in a change of 37% (45% among films), against a bar of 15% and 90% for predicting no change", "least_change_taken_as_resolved": "57%"}, "Tauc gap": {"bar": "missed, with an error in a change of 23%, against a bar of 9% and 39% for predicting no change", "least_change_taken_as_resolved": "26%"}, "mean bond length": {"bar": "missed, with an error in a change of 2.7% among films, against a bar of 2% and 22% for predicting no change", "least_change_taken_as_resolved": "4%"}, "mean coordination number": {"bar": "missed, with an error in a change of 13% (15% among films), against a bar of 10% and 69% for predicting no change", "least_change_taken_as_resolved": "17%"}}}, "doubts": ["Our DFT code's relaxation rearranged it, moving an atom by 1.1 Å, so the ions' part of its κ is of a different structure from its other values."], "atoms_in_the_cell": {"Bi": 11, "Nb": 19, "O": 70, "Ti": 3}, "density_g_per_cm3": 5.944, "youngs_modulus_gpa": null, "mean_coordination": 5.576, "mean_bond_length_angstrom": 2.084, "formation_energy_ev_per_atom": -2.501, "static_dielectric_constant": 30.933, "refractive_index": 2.3, "tauc_gap_ev": 4.055, "bulk_modulus_gpa": null, "shear_modulus_gpa": null, "electronic_dielectric_constant": 4.99, "hse06_gap_between_levels_at_gamma_ev": 4.048, "failures": [], "structure_from_the_learned_potential": {"cubic_cell_side_angstrom": 11.604, "positions_angstrom": {"Bi": [[6.842, 0.438, 5.717], [4.449, 9.978, 11.159], [3.884, 9.138, 5.577], [9.722, 2.921, 5.066], [5.899, 3.787, 3.871], [8.38, 9.663, 1.184], [1.012, 6.134, 5.428], [8.049, 7.642, 8.009], [2.569, 5.949, 0.802], [10.786, 6.433, 0.991], [2.142, 2.395, 10.945]], "Nb": [[11.316, 1.726, 1.846], [5.964, 1.427, 11.355], [10.121, 11.183, 3.791], [6.336, 7.049, 4.962], [1.217, 0.849, 5.832], [9.827, 8.037, 3.971], [4.85, 0.465, 2.534], [2.475, 5.237, 9.119], [0.394, 7.616, 9.229], [5.37, 8.073, 2.214], [4.328, 2.01, 8.151], [5.39, 6.447, 10.024], [2.245, 11.128, 8.641], [1.669, 10.184, 3.261], [9.406, 10.492, 9.685], [2.595, 3.408, 3.396], [10.9, 9.759, 7.023], [10.248, 5.191, 7.934], [7.676, 4.591, 0.523]], "O": [[0.377, 0.32, 3.402], [10.119, 6.855, 8.917], [1.21, 9.457, 1.504], [0.624, 11.181, 7.621], [1.426, 2.591, 2.034], [6.978, 8.042, 1.35], [9.662, 8.014, 1.838], [10.608, 2.602, 0.282], [10.541, 2.821, 3.147], [10.935, 6.609, 3.843], [0.748, 0.455, 0.558], [8.096, 7.207, 4.265], [1.473, 4.652, 10.84], [9.288, 0.788, 9.886], [5.35, 0.757, 7.272], [9.903, 0.315, 2.043], [0.544, 5.69, 8.63], [10.323, 10.281, 11.437], [2.638, 8.674, 3.844], [9.919, 3.628, 8.931], [4.338, 2.199, 3.132], [1.628, 10.154, 10.214], [5.195, 10.091, 1.591], [5.553, 6.44, 3.167], [4.713, 3.473, 7.151], [3.362, 9.943, 7.964], [4.277, 1.279, 0.513], [6.478, 0.949, 1.677], [11.363, 2.023, 6.031], [11.034, 11.043, 5.617], [4.03, 7.686, 0.974], [8.711, 5.78, 7.092], [2.192, 7.236, 9.566], [0.46, 1.775, 9.683], [11.56, 7.701, 11.1], [8.094, 9.423, 10.263], [3.789, 5.468, 10.757], [11.132, 4.879, 6.284], [9.973, 8.487, 5.869], [0.617, 8.328, 7.348], [7.738, 4.45, 2.291], [6.915, 2.423, 5.147], [3.409, 4.421, 1.942], [6.156, 11.307, 10.726], [2.436, 5.155, 7.006], [7.386, 2.845, 11.484], [5.425, 11.516, 4.214], [6.161, 5.298, 5.623], [6.531, 8.11, 6.496], [4.185, 6.977, 5.721], [2.137, 1.983, 4.69], [3.291, 0.761, 9.639], [2.873, 3.356, 9.079], [3.868, 4.287, 4.762], [6.196, 5.626, 0.026], [6.978, 6.201, 9.126], [1.355, 4.656, 3.979], [2.537, 1.149, 7.245], [5.42, 2.305, 9.707], [5.336, 8.271, 10.169], [4.348, 5.855, 8.446], [9.081, 0.872, 4.696], [10.922, 9.394, 9.08], [9.199, 10.422, 7.723], [2.012, 10.776, 5.159], [11.268, 9.428, 3.671], [5.514, 8.765, 4.074], [8.747, 9.866, 3.473], [9.229, 5.501, 11.555], [3.014, 11.278, 2.574]], "Ti": [[10.417, 2.233, 10.085], [0.547, 10.346, 0.095], [4.195, 5.191, 6.407]]}}, "structure_relaxed_by_dft": {"cubic_cell_side_angstrom": 11.417, "positions_angstrom": {"Bi": [[6.79, 0.416, 5.62], [4.474, 9.755, 10.842], [3.928, 9.196, 5.425], [9.531, 3.064, 4.957], [5.871, 3.825, 3.774], [8.068, 9.576, 1.213], [1.043, 6.119, 5.351], [7.589, 7.566, 8.341], [2.383, 5.86, 0.672], [10.486, 6.324, 0.975], [2.107, 2.212, 10.798]], "Nb": [[11.144, 1.75, 1.802], [5.962, 1.387, 11.126], [9.915, 11.065, 3.746], [6.305, 7.035, 4.963], [1.146, 0.819, 5.651], [9.731, 7.895, 3.9], [4.781, 0.444, 2.461], [2.347, 5.03, 8.926], [0.52, 7.667, 9.203], [5.297, 7.747, 2.078], [4.232, 1.916, 7.962], [5.142, 6.228, 10.071], [2.235, 10.779, 8.387], [1.636, 9.948, 3.142], [9.12, 10.373, 9.625], [2.599, 3.388, 3.366], [10.675, 9.614, 7.011], [9.996, 5.346, 7.831], [7.544, 4.611, 0.416]], "O": [[0.388, 0.394, 3.458], [9.986, 7.147, 8.638], [1.188, 9.267, 1.371], [0.576, 11.103, 7.47], [1.472, 2.506, 1.955], [6.919, 7.713, 1.289], [9.465, 7.965, 1.839], [10.445, 2.622, 0.247], [10.405, 2.9, 3.043], [10.879, 6.522, 3.584], [0.744, 0.382, 0.449], [8.065, 6.997, 4.271], [1.287, 4.487, 10.617], [9.025, 0.857, 9.628], [5.347, 0.639, 7.222], [9.722, 0.367, 2.008], [0.52, 5.785, 8.481], [9.987, 10.245, 11.389], [2.714, 8.5, 3.618], [9.788, 3.725, 8.775], [4.374, 2.205, 3.006], [1.694, 9.718, 9.977], [5.186, 9.784, 1.503], [5.456, 6.226, 3.172], [4.647, 3.38, 7.001], [3.44, 9.653, 7.704], [4.253, 1.099, 0.47], [6.463, 0.828, 1.634], [11.201, 2.085, 5.862], [10.695, 10.863, 5.6], [4.084, 7.409, 0.595], [8.354, 5.805, 7.19], [2.231, 7.005, 9.7], [0.399, 1.703, 9.483], [11.315, 7.756, 11.002], [7.955, 9.124, 10.314], [3.654, 5.022, 10.598], [10.799, 5.023, 6.149], [10.131, 8.223, 5.782], [0.814, 8.458, 7.434], [7.917, 4.504, 2.149], [6.803, 2.437, 5.128], [3.297, 4.446, 1.939], [6.242, 11.12, 10.418], [2.354, 5.057, 6.839], [7.318, 2.815, 11.256], [5.263, 11.26, 4.193], [6.081, 5.251, 5.609], [6.46, 8.114, 6.469], [4.129, 6.948, 5.695], [2.232, 1.898, 4.618], [3.211, 0.555, 9.476], [2.691, 3.179, 8.816], [3.869, 4.253, 4.665], [5.863, 5.416, 0.343], [6.758, 5.743, 9.363], [1.287, 4.522, 4.012], [2.584, 0.995, 7.063], [5.22, 2.27, 9.592], [5.411, 8.078, 9.766], [4.227, 5.705, 8.344], [8.93, 1.008, 4.598], [10.809, 9.583, 9.131], [8.867, 9.967, 7.697], [1.934, 10.461, 5.091], [11.126, 9.348, 3.554], [5.58, 8.57, 3.896], [8.58, 9.713, 3.593], [8.97, 5.638, 11.105], [2.969, 11.106, 2.478]], "Ti": [[10.217, 2.275, 9.864], [0.449, 10.083, 11.382], [4.204, 5.181, 6.352]]}}, "notes_on_the_results": {"why_null": "Values of youngs_modulus_gpa, bulk_modulus_gpa and shear_modulus_gpa that aren't known to be sound are left out."}, "run_times": ["r²SCAN response to a field in our DFT code, 8 runs (97 to 103 atoms): 33 to 40 s each on one H100.", "r²SCAN+rVV10 relaxation in our DFT code, 4 runs (97 to 103 atoms): 60 to 231 s each on 8 vCPUs (AMD EPYC, Intel Xeon).", "r²SCAN+rVV10 force constants in our DFT code, along moves proposed by the learned potential PET-MAD-S 1.6, 4 runs (97 to 103 atoms): 187 to 1,474 s each on 8 vCPUs (AMD EPYC, Intel Xeon)."]}